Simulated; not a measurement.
{"formula": "SrSI", "space_group": "C2/m", "property": "spin–orbit splittings at the band edges", "method": {"name": "r²SCAN with spin–orbit coupling", "program": "dft", "known_error": "In our tests on 11 semiconductors with no atom heavier than tellurium, r²SCAN's split-off energies were typically 5% under the measured ones (in Carrier and Wei, arXiv:cond-mat/0403409), while its gaps are usually too narrow, and its spin splittings have had only one test against measurement (Sakano et al., arXiv:1205.3005)."}, "notes": ["The bands, and so the gap, were made self-consistent with spin–orbit coupling, with no atom moved.", "The crystal has an inversion, which with time reversal keeps every level twofold, so no band's spins are split.", "Coordinates of k are in the reciprocal axes of the conventional cell.", "The remaining notes are on the crystal's structure and ground state.", "The gap in r²SCAN+rVV10 is typically 20 to 30% too narrow, by our tests."], "values": {"r²SCAN_gap_without_the_coupling_eV": 2.94, "r²SCAN_gap_with_the_coupling_eV": 2.9, "valence_top_at": "zone-boundary point k = (0.5, 0.5, −0.5)", "conduction_bottom_at": "zone-boundary point k = (1, 0, −0.5)", "valence_spin_splitting_meV": 0, "valence_spin_splitting_coefficient_α_eV_Å": 0, "conduction_spin_splitting_meV": 0, "conduction_spin_splitting_coefficient_α_eV_Å": 0}, "structure": {"cell": {"a": 7.777, "b": 5.173, "c": 10.979, "beta": 104.99}, "sites": [["Sr", "4i", 0.1665, 0, 0.3176], ["S", "4i", 0.4376, 0, 0.5757], ["I", "4i", 0.254, 0, 0.8465]], "relaxed_in": "r²SCAN+rVV10", "starting_structure": "a calculated one from the Alexandria database"}, "ground_state": {"method": "r²SCAN+rVV10", "program": "dft", "energy_above_hull_meV_per_atom": 34, "magnetic_order": "none"}, "notes_on_the_results": {"notes": ["Without the coupling, neither edge is a threefold level that lies clear of the other bands, so no split-off energy is given."]}, "run_times": {"this_property": ["r²SCAN single point, 2 runs (6 atoms): 5 s (42 k-points) and 13 s (192 k-points) on 4 vCPUs (Intel Xeon).", "r²SCAN single point with band energies, 2 runs (6 atoms, 42 k-points): 13 s (bands at 25 k-points) and 18 s (bands at 107 k-points) on 4 vCPUs (Intel Xeon).", "r²SCAN+SOC single point with band energies (6 atoms, 42 k-points, with a search for the band edges over many further k-points): 6 s on 16 vCPUs (AMD EPYC).", "Together these used 4.9 vCPU-minutes."]}}